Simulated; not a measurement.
{"formula": "Rb3KMg2F9", "space_group": "P-3m1", "property": "relaxed structure and formation energy", "method": {"name": "r²SCAN", "program": "dft", "known_error": "On oxides and halides in our tests, it missed measured formation enthalpies by 0.07 eV per atom and volumes by 1% on average. Its competing phases and elements may have used any of our builds. Put on one zero, their energies agreed within 0.13 meV per atom in nine of ten, but about one magnetic run in fifty ended in another state."}, "notes": ["A learned potential took the relaxation's first steps, and DFT finished it. No distortion of lower symmetry was looked for, except any that an order of spins or orbitals brings, so the crystal may be unstable against one.", "The hull is built from a list of measured and predicted phases of these elements, in the same method. Most of those were relaxed by a learned potential and then loosely by DFT, which in a few left the potential's cell as it was.", "The states at the Fermi level are averaged over about 0.1 eV.", "A label such as Rb1 counts that element's sites, in the structure's order.", "The formation energy is relative to bcc Rb, bcc K, hcp Mg and F₂ molecules.", "Our list of phases has no other structure of this formula, so none was compared.", "r²SCAN can give a metal moments that are too large, or that the real one lacks, and can choose the wrong order."], "caution": "Some of these results are doubtful; see the notes after them.", "values": {"formation_energy_eV_per_atom": -3.107, "energy_above_hull_meV_per_atom": 65, "cohesive_energy_eV_per_atom": 4.07, "band_gap_eV": 0.0, "states_at_fermi_level_per_eV_per_atom": 0.81, "unenhanced_sommerfeld_coefficient_mJ_per_K2_per_mol_of_atoms": 1.91, "density_g_per_cm3": 3.58, "volume_Å3_per_atom": 15.94, "magnetic_order": "ferromagnetic", "kind_of_order_is_decided_in_this_method": false, "net_moment_μB_per_formula_unit": 1.0, "dimensions_of_bonding": 3, "is_polar": false, "nearest_neighbours_Å": {"Mg–F": 1.96, "K–F": 2.49, "Rb–F": 2.96}, "neighbours": {"Rb1": "12 F (6 at 2.96 and 6 at 2.98 Å) [RbF₁₂ cuboctahedron]", "Rb2": "12 F (6 at 3.00, 3 at 3.07 and 3 at 3.34 Å) [distorted RbF₁₂ cuboctahedron]", "K": "6 F at 2.49 Å [KF₆ octahedron, angles 82 to 98°]", "Mg": "6 F (3 at 1.96 and 3 at 2.03 Å) [MgF₆ octahedron, angles 86 to 95°]", "F1": "2 Mg at 2.03 Å (180° apart) and 4 Rb (2 at 2.98 and 2 at 3.07 Å)", "F2": "1 Mg at 1.96 Å, 1 K at 2.49 Å and 4 Rb (1 at 2.96, 2 at 3.00 and 1 at 3.34 Å)"}, "shortest_distances_of_other_pairs_Å": {"Rb–Mg": 3.6, "Rb–K": 3.69}, "lowest_mixture_of_other_formulas": [{"formula": "Rb2MgF4", "space_group": "I4/mmm", "share_of_atoms": 0.467, "formation_energy_eV_per_atom": -3.368, "structure_is_from": "the Materials Project"}, {"formula": "KMgF3", "space_group": "Pm-3m", "share_of_atoms": 0.333, "formation_energy_eV_per_atom": -3.577, "structure_is_from": "the Materials Project"}, {"formula": "RbF2", "space_group": "I4/mmm", "share_of_atoms": 0.2, "formation_energy_eV_per_atom": -2.038, "structure_is_from": "Alexandria"}], "energy_above_that_mixture_meV_per_atom": 65}, "structure": {"cell": {"a": 5.957, "c": 7.782}, "sites": [["Rb", "1a", 0, 0, 0], ["Rb", "2d", "1/3", "2/3", 0.3275], ["K", "1b", 0, 0, 0.5], ["Mg", "2d", "1/3", "2/3", 0.8622], ["F", "3e", 0.5, 0, 0], ["F", "6i", 0.1832, 0.8168, 0.7077]], "relaxed_in": "r²SCAN", "before_relaxation": {"source": "a calculated one from the Alexandria database", "space_group": "P-3m1", "cell": {"a": 6.078, "c": 7.893}, "sites": [["Rb", "1a", 0, 0, 0], ["Rb", "2d", "1/3", "2/3", 0.3263], ["K", "1b", 0, 0, 0.5], ["Mg", "2d", "1/3", "2/3", 0.8608], ["F", "3e", 0.5, 0, 0], ["F", "6i", 0.1834, 0.8166, 0.7074]]}}, "notes_on_the_results": {"notes": ["Through its 6 F, Mg shares corners with 3 Mg (Mg–F–Mg 180°). That count leaves out Rb and K.", "The magnetic order is undecided, since a rougher run with opposed spins, which are slight within the atomic spheres, ended near or below parallel spins and wasn't followed up.", "Its Fermi level lies less than 0.1 eV below a gap of about 7.5 eV, with 1 hole between them for every 15 atoms. The crystal's carriers and moments are those of holes in its anions' p bands. A functional without exact exchange spreads such holes too far, and so can a hybrid on the same symmetric structure. A real crystal would probably trap them, on single anions or in bonds between two, and not be a magnetic metal."]}, "run_times": {"relaxation_and_ground_state": ["The learned potential PET-MAD, first guess at the structure, which DFT may not use (15 atoms): 14 s on 4 vCPUs (Intel Xeon).", "r²SCAN single point, 5 runs (15 atoms): from 9 s (36 k-points, spin-polarised) to 28 s (144 k-points, spin-polarised, light settings) on 4 vCPUs (Intel Xeon), summing to 87 s.", "r²SCAN single point, 7 runs: from 9 s (15 atoms, 525 k-points) to 30 s (15 atoms, 144 k-points, spin-polarised, light settings) on 16 vCPUs (Intel Xeon), summing to 1.9 min.", "r²SCAN relaxation, 3 runs (15 atoms): from 11 s (240 k-points, 5 steps) to 19 s (525 k-points, 5 steps) on 16 vCPUs (Intel Xeon), summing to 46 s.", "r²SCAN single point with band energies, 2 runs (15 atoms, 525 k-points, spin-polarised): 19 s (bands at 19 k-points) and 22 s (bands at 117 k-points) on 16 vCPUs (Intel Xeon).", "Together these used 61 vCPU-minutes."]}}